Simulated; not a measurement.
{"formula": "NaZnF3", "space_group": "Pnma", "property": "electronic permittivity and Born charges", "method": {"name": "HSE06 perturbation theory, with the ions held, on the structure from r²SCAN", "program": "dft", "known_error": "In our tests of HSE06 on 19 crystals without moments, the electronic permittivity was typically 2% from the measured one, and at worst 35% too low."}, "notes": ["The indices and the reflectance, at normal incidence, hold well below the gap and above the vibrations, and the polarisability is by Clausius and Mossotti's relation. A single permittivity is a mean over directions, and the single index and the reflectance follow from the mean electronic permittivity. The principal indices are listed lowest first, and the birefringence is their spread.", "Tensors have x along a and y in the plane of a and b, and a Born tensor is that of the atom at its site's listed position, with a row for each direction of the field. An element's sites are numbered in the structure's order.", "The structure's stability wasn't tested in HSE06.", "The remaining notes are on the crystal's structure and ground state.", "The gap of a halide in r²SCAN is typically 25 to 35% too narrow, by our tests."], "structure": {"cell": {"a": 5.584, "b": 7.719, "c": 5.364}, "sites": [["Na", "4c", 0.0613, 0.25, 0.4821], ["Zn", "4a", 0, 0, 0], ["F", "4c", 0.4606, 0.25, 0.6087], ["F", "8d", 0.1997, 0.5568, 0.6954]], "relaxed_in": "r²SCAN", "starting_structure": "a measured one from the Crystallography Open Database"}, "values": {"electronic_permittivity": 2.11, "refractive_index": 1.45, "principal_refractive_indices": [1.45, 1.452, 1.452], "birefringence": 0.002, "reflectance_below_the_gap": 0.034, "electronic_polarisability_Å3_per_formula_unit": 3.72, "electronic_permittivity_tensor": [[2.11, 0, 0], [0, 2.11, 0], [0, 0, 2.1]], "born_charges_e": [{"site": "Na", "mean": 1.08, "tensor": [[1.08, 0, 0.03], [0, 1.09, 0], [0.01, 0, 1.08]]}, {"site": "Zn", "mean": 2.26, "tensor": [[2.27, -0.02, -0.07], [-0.05, 2.25, -0.09], [0.08, 0.11, 2.24]]}, {"site": "F1", "mean": -1.11, "tensor": [[-0.84, 0, -0.03], [0, -1.58, 0], [0.02, 0, -0.91]]}, {"site": "F2", "mean": -1.12, "tensor": [[-1.26, 0.02, 0.35], [0.03, -0.88, -0.01], [0.35, 0, -1.21]]}]}, "measured": ["Measured: refractive index 1.44 (powder, at 589 nm, grain immersion in white light)."], "ground_state": {"method": "r²SCAN", "program": "dft", "energy_above_hull_meV_per_atom": 0, "magnetic_order": "none"}, "run_times": {"this_property": ["HSE06 single point (20 atoms, 18 k-points): 15 s on 16 vCPUs (AMD EPYC).", "HSE06 DFPT permittivity and Born charges with their ground state (20 atoms, 18 k-points, further k-points of its own for the field's response): 62 s on 16 vCPUs (AMD EPYC).", "Together these used 21 vCPU-minutes."]}}